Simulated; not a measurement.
{"formula": "PtBi3", "space_group": "P2_1/m", "property": "optical response and colour of a metal", "method": {"name": "r²SCAN+rVV10", "program": "dft", "known_error": "In our tests on 21 metals, its reflectance near 633 nm missed the measured one by 4 percentage points in the median, but by 19 to 28 in copper, TiN and AuAl₂, and in an earlier test by 38 in VN."}, "notes": ["The spectrum is that of independent particles, without local fields or spin–orbit coupling. The free electrons' damping isn't calculated, but taken as 0.1 eV. The transitions between bands are smeared by 0.1 eV, and their lifetimes, which would smooth peaks and dips, are left out.", "A reflectance is a flat surface's at normal incidence, and the colour is that of its mirror reflection in daylight. They and ε are means over polarisations. The film is free-standing and has that mean ε, and the sunlight is AM1.5G. The sphere is far smaller than the wavelength, and a value for a range is a mean over photon energy.", "Local fields would change ε most for light polarised perpendicular to its chains.", "The lowest plasmon is taken as the first energy at which ε₁ rises through zero with an ε₂ under 2, or under 5 if that zero is sharp. The strongest peak of energy loss can lie far higher. Over 8 eV ε₁ often grazes zero, so the plasmon can be many eV wide, and another zero could have counted. Its energy hasn't been tested against measurement."], "structure": {"cell": {"a": 6.65, "b": 3.631, "c": 9.577, "beta": 106.34}, "sites": [["Pt", "2e", 0.2375, 0.25, 0.1742], ["Bi", "2e", 0.4171, 0.25, 0.6951], ["Bi", "2e", 0.8022, 0.25, 0.0525], ["Bi", "2e", 0.8374, 0.25, 0.6126]], "relaxed_in": "r²SCAN+rVV10", "starting_structure": "a calculated one from the Alexandria database"}, "values": {"unscreened_plasma_energy_of_free_electrons_eV": 5.1, "least_unscreened_plasma_energy_over_polarisations_eV": 3.46, "polarisation_of_plasmon_and_onset": "in the direction in which the crystal conducts best", "lowest_plasmon_eV": 14.84, "interband_onset_eV": null, "reflectance_percent": {"450 nm": 58, "550 nm": 62, "633 nm": 65, "650 nm": 66}, "permittivity_at_633_nm": {"ε1": -9.6, "ε2": 24}, "interband_ε2": {"0.5 eV": 65, "0.75 eV": 52, "1 eV": 43, "1.25 eV": 39, "1.5 eV": 34, "2 eV": 23, "3 eV": 16, "5 eV": 6.4}, "plasmonic_quality_−ε1/ε2_at_633_nm": 0.4, "colour_CIELAB": {"L*": 83, "a*": 1, "b*": 4, "C*": 4}, "sunlight_absorbed_by_an_opaque_piece_percent": 34, "daylight_through_a_10_nm_film_percent": 20, "width_of_hyperbolic_range_eV": 0.0, "absorption_of_a_small_sphere_in_water_um2_per_um3": {"400 to 700 nm": 13, "700 to 1350 nm": 3.7}, "mean_interband_ε2_from_800_to_2500_nm": 45}, "ground_state": {"method": "r²SCAN+rVV10", "program": "dft", "energy_above_hull_meV_per_atom": 107, "magnetic_order": "none"}, "notes_on_the_results": {"notes": ["The free electrons' plasma energy is 5.10 eV (6.5 along b, 4.8 at 29° from c and 3.5 at 13° from a). The plasmon is given for light polarised in the direction in which the crystal conducts best. With the transitions between bands, the lowest plasmon lies at 14.84 eV, where that polarisation's ε₁ rises through zero and ε₂, with the free electrons' part, is 0.90.", "For light polarised in the direction in which the crystal conducts best, the ε₂ of the transitions between bands is already over 1 at 0.3 eV, the lowest energy that is looked at, so no onset is given. A clear window, in which it stays under 1 just above the plasmon, is looked for only where the plasmon lies under 5 eV.", "At 633 nm, depending on the polarisation, the reflectance runs from 61 to 68%, a contrast of 6 points by the unrounded values.", "The absorption of a small sphere of it in water has no strong, clear peak between 0.5 and 5 eV, but rises to 78 μm² per μm³ by 5 eV. The sphere's plasmon needs ε₁ near −3.5 and a small ε₂.", "From 0.53 eV to 0.97 eV, ε₁ is negative for one polarisation and positive for another, and that is the widest of several such stretches. But to count as hyperbolic it has to be larger in size than ε₂ in both, and no such range is 0.05 eV wide. Within that stretch it comes nearest at 0.76 eV, where ε is −55 + 57i along b and 6.1 + 62i along a."]}, "run_times": {"this_property": ["r²SCAN+rVV10 single point with independent-particle optics (8 atoms, 300 k-points, 150-point k-mesh for the optics, 136 bands, k·p interpolation between the k-points): 29 s on 16 vCPUs (AMD EPYC)."]}}